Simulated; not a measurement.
{"formula": "Ca3MgO4", "space_group": "Pmmm", "property": "core-level binding energy in X-ray photoemission", "of": {"line": "O 1s"}, "method": {"name": "HSE06 without the valence electrons' spin–orbit coupling, with a core electron taken out of one atom in a supercell of 64 atoms, and the valence electrons relaxed (ΔSCF)", "program": "dft", "known_error": "In our tests without moments, this calculation in HSE06 missed 25 measured lines of B to Ti by 0.45 eV on average, mostly on the low side."}, "notes": ["The hole leaves the supercell charged. The DFT code adds 0.64 eV for its periodic images, with the electrons' permittivity of 3.5 that it gives in r²SCAN.", "Counted from the valence band's top, an energy tells as much of that top as of the atom's charge, and a spectrum that is counted from the Fermi level would lie higher.", "The sites of O are numbered as the structure lists them, and a value without a site is the mean over its atoms.", "The energies are the calculation's own, with no measured line to set their scale. In the supercell, the DFT code's search for a lower state of the electrons was off. Satellites, vibrations and surfaces are left out.", "The remaining notes are on the crystal's structure and ground state.", "The gap in r²SCAN is typically 20 to 30% too narrow, by our tests."], "values": {"binding_energy_from_the_valence_band_top_eV": 526.14, "binding_energy_from_the_valence_band_top_by_site_eV": {"O1": 526.05, "O2": 526.02, "O3": 526.25}, "counted_from": "the valence band's top"}, "structure": {"cell": {"a": 3.284, "b": 4.7, "c": 6.607}, "sites": [["Ca", "1a", 0, 0, 0], ["Ca", "2t", 0.5, 0.5, 0.2577], ["Mg", "1c", 0, 0, 0.5], ["O", "1e", 0, 0.5, 0], ["O", "1g", 0, 0.5, 0.5], ["O", "2s", 0.5, 0, 0.2707]], "relaxed_in": "r²SCAN", "starting_structure": "a calculated one from the Open Quantum Materials Database"}, "ground_state": {"method": "r²SCAN", "program": "dft", "energy_above_hull_meV_per_atom": 85, "magnetic_order": "none"}, "notes_on_the_results": {"notes": ["The same calculation in plain r²SCAN gives a mean of 527.62 eV. Part of that difference is the core's own, and alike in all of the element's crystals."]}, "run_times": {"this_property": ["HSE06 single point (8 atoms, 32 k-points): 8 s on 16 vCPUs (AMD EPYC).", "r²SCAN DFPT permittivity and Born charges with their ground state (8 atoms, 96 k-points, further k-points of its own for the field's response): 15 s on 4 vCPUs (AMD EPYC).", "pydefect, image-charge correction: 3 s on 4 vCPUs (AMD EPYC).", "HSE06 ΔSCF core-level binding energy from a ground state and a spin-polarised core-hole run, 3 runs (64 atoms, 4 k-points): 14 to 17 min each on 16 vCPUs (AMD EPYC), summing to 48 min.", "r²SCAN single point (8 atoms, 32 k-points): 5 s on 4 vCPUs (AMD EPYC).", "r²SCAN ΔSCF core-level binding energy from a ground state and a spin-polarised core-hole run, 3 runs (64 atoms, 4 k-points): 40 to 51 s each on 16 vCPUs (AMD EPYC), summing to 2.2 min.", "Together these used 14 vCPU-hours."]}}